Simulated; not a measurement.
{"formula": "SrMgCl4", "space_group": "I4_1/a", "property": "refractive index and optical absorption", "method": {"name": "r²SCAN+rVV10 by independent particles, moved to HSE06's gap, without excitons, local fields, phonons or spin–orbit coupling", "program": "dft", "known_error": "In our tests on 54 crystals with direct gaps over 1.2 eV, it missed the refractive index measured below the gap by 3% on average, while Abbe numbers were about a quarter too high, and absorption near the edge was often only half the measured."}, "notes": ["The onsets rest on HSE06's gap, which is too narrow in such halides, and leave out excitons, which lower a real edge and so take back part of that error. In our tests on five, that gap lay from 1.5 eV under the measured edge of absorption to 0.3 above it.", "The remaining notes are on the crystal's structure and ground state.", "The gap of a halide in r²SCAN+rVV10 is typically 25 to 35% too narrow, by our tests."], "structure": {"origin_choice": 2, "cell": {"a": 6.585, "c": 14.195}, "sites": [["Sr", "4a", 0, 0.25, 0.125], ["Mg", "4b", 0, 0.25, 0.625], ["Cl", "16f", 0.1656, 0.0102, 0.2904]], "relaxed_in": "r²SCAN+rVV10", "starting_structure": "a calculated one, made by putting other elements into a structure from the Materials Project or the Crystallography Open Database and relaxing it with the learned potential PET-OMat"}, "values": {"refractive_index_at_long_wavelengths": 1.69, "electronic_permittivity": 2.87, "refractive_index_at_589_nm": 1.71, "birefringence_at_long_wavelengths": 0.001, "birefringence_at_589_nm": 0.001, "abbe_number": 49, "onset_of_direct_absorption_at_1_per_μm_eV": 6.75, "onset_above_band_gap_eV": 0.04, "onset_of_direct_absorption_at_10_per_μm_eV": 7.51, "direct_absorption_at_589_nm_per_μm": 0, "efficiency_of_an_ideal_solar_cell_0.5_μm_thick_by_direct_absorption_percent": 0.0}, "ground_state": {"method": "r²SCAN+rVV10", "program": "dft", "energy_above_hull_meV_per_atom": 32, "magnetic_order": "none"}, "notes_on_the_results": {"notes": ["Every transition is moved up by 0.70 eV, which makes the least direct gap 6.70 eV, as in HSE06. That is also its band gap.", "The transition across r²SCAN+rVV10's least direct gap, at Γ, is allowed: its Kane energy 2|p|²/m is 3.97 eV, as a mean over polarisations (6.0 across c and 0.00 along c). That is summed over the 2 transitions within about 0.03 eV of the lowest.", "Some polarisation reaches 1 per μm at 6.72 eV, and at 6.91 eV all of them do, a spread of 0.19 eV. By axis, it is first reached at 6.72 eV across c and 6.91 eV along c.", "Up to 14 eV, the mean ε₂, smoothed by 0.1 eV, has a peak of 5.5 at 9.5 eV."]}, "run_times": {"this_property": ["HSE06 single point with band energies (12 atoms, 16 k-points, bands at 2 k-points): 12 s on 16 vCPUs (Intel Xeon).", "r²SCAN+rVV10 single point with independent-particle optics (12 atoms, 75 k-points, 119 bands, k·p interpolation between the k-points): 44 s on 4 vCPUs (Intel Xeon).", "r²SCAN+rVV10 single point with independent-particle optics (12 atoms, 75 k-points, 1 k-point for the optics, 46 empty bands): 26 s on 4 vCPUs (Intel Xeon).", "Together these used 7.9 vCPU-minutes."]}}